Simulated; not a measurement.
{"formula": "Ba3GeSe5", "space_group": "Pnma", "property": "refractive index and optical absorption", "method": {"name": "r²SCAN+rVV10 by independent particles, moved to HSE06's gap, without excitons, local fields, phonons or spin–orbit coupling", "program": "dft", "known_error": "In our tests on 54 crystals with direct gaps over 1.2 eV, it missed the refractive index measured below the gap by 3% on average, while Abbe numbers were about a quarter too high, and absorption near the edge was often only half the measured."}, "notes": ["The onsets share the error of HSE06's gap. In our tests on 150 semiconductors to which it gave 1 to 4 eV, HSE06 missed the measured gap by 0.3 eV on average, and was up to about 1 eV too narrow in ionic ones.", "The remaining notes are on the crystal's structure and ground state.", "The gap in r²SCAN+rVV10 is typically 20 to 30% too narrow, by our tests."], "caution": "Some of these results are doubtful; see the notes after them.", "values": {"refractive_index_at_long_wavelengths": 2.41, "electronic_permittivity": 5.8, "refractive_index_at_589_nm": 2.59, "refractive_index_at_589_nm_by_polarisation": {"along a": 2.68, "along b": 2.54, "along c": 2.56}, "birefringence_at_long_wavelengths": 0.073, "birefringence_at_589_nm": 0.137, "abbe_number": null, "onset_of_direct_absorption_at_1_per_μm_eV": 2.56, "onset_above_band_gap_eV": 0.22, "onset_of_direct_absorption_at_10_per_μm_eV": 3.05, "direct_absorption_at_589_nm_per_μm": 0, "efficiency_of_an_ideal_solar_cell_0.5_μm_thick_by_direct_absorption_percent": 10.4}, "structure": {"cell": {"a": 12.452, "b": 9.945, "c": 8.943}, "sites": [["Ba", "4c", 0.0177, 0.25, 0.1129], ["Ba", "8d", 0.1826, 0.0153, 0.5748], ["Ge", "4c", 0.3981, 0.25, 0.807], ["Se", "4c", 0.0033, 0.25, 0.4778], ["Se", "4c", 0.2117, 0.25, 0.8475], ["Se", "4c", 0.2633, 0.25, 0.3154], ["Se", "8d", 0.0557, 0.5575, 0.1755]], "relaxed_in": "r²SCAN+rVV10", "starting_structure": "a calculated one from the Open Quantum Materials Database"}, "ground_state": {"method": "r²SCAN+rVV10", "program": "dft", "energy_above_hull_meV_per_atom": 3, "magnetic_order": "none"}, "notes_on_the_results": {"notes": ["Every transition is moved up by 0.53 eV, which makes the least direct gap 2.42 eV, as in HSE06. The band gap in HSE06 is 2.35 eV, and without phonons nothing is absorbed between the two.", "The transition across r²SCAN+rVV10's least direct gap, at Γ, is weak: its Kane energy 2|p|²/m is 0.04 eV, as a mean over polarisations (0.00 along a, 0.00 along b and 0.13 along c). The first transition at that point whose mean Kane energy is 1 eV or more lies 0.58 eV higher.", "Some polarisation reaches 1 per μm at 2.55 eV, and at 2.88 eV all of them do, a spread of 0.33 eV. By axis, it is first reached at 2.55 eV along a, 2.88 eV along b and 2.62 eV along c.", "Up to 9 eV, the mean ε₂, smoothed by 0.1 eV, has a peak of 9.6 at 6.2 eV.", "The mean index rises by 0.2583 from 656 to 486 nm, for an Abbe number of 6.2, which doesn't count, since the crystal absorbs at or near those wavelengths.", "Sunlight (AM1.5G) offers 8.2 mA/cm² above the band gap of 2.35 eV, of which a film 500 nm thick on a mirror, with no reflection at its front, absorbs 5.5 by direct transitions. With only the radiative loss of a perfect absorber with that gap, a film's efficiency would be 10.4%.", "Spin–orbit coupling, which is left out, narrows the band gap by 0.07 eV, and may move the onsets by as much."]}, "run_times": {"this_property": ["HSE06 single point with band energies (36 atoms, 4 k-points, bands at 5 k-points): 47 s on 32 vCPUs (AMD EPYC).", "r²SCAN+rVV10 single point with independent-particle optics (36 atoms, 24 k-points, 500 bands, k·p interpolation between the k-points): 1.8 min on 16 vCPUs (AMD EPYC).", "r²SCAN+rVV10 single point with independent-particle optics (36 atoms, 24 k-points, 1 k-point for the optics, 128 empty bands): 2.1 min on 16 vCPUs (Intel Xeon).", "Together these used 87 vCPU-minutes."]}}